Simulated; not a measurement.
{"formula": "W5Mo3", "space_group": "P4/mmm", "property": "plasma frequency and Fermi velocity", "method": {"name": "r²SCAN", "program": "The DFT code and BoltzTraP2 26.3.1", "known_error": "In our tests on 28 metals, its plasma frequencies missed the measured ones by 13% in the median and were mostly too high, most of all in the magnets Fe and FeSn, at 1.7 and 2.6 times the measured."}, "notes": ["BoltzTraP2 interpolated the bands from 6975 irreducible k-points. The sums over the Fermi surface are at 300 K, without spin–orbit coupling. The plasma frequency is Drude's, unscreened. All electrons are taken to have one mean free path λ, which isn't calculated. Correlations that make electrons heavier are left out."], "structure": {"cell": {"a": 3.161, "c": 12.655}, "sites": [["W", "1a", 0, 0, 0], ["W", "2g", 0, 0, 0.2499], ["W", "2h", 0.5, 0.5, 0.3751], ["Mo", "1b", 0, 0, 0.5], ["Mo", "2h", 0.5, 0.5, 0.1247]], "relaxed_in": "r²SCAN", "starting_structure": "a calculated one from the Alexandria database"}, "values": {"plasma_frequency_eV": 7.14, "rms_fermi_velocity_1e5_m_per_s": 8.56, "resistivity_times_mean_free_path_1e-16_ohm_m2": 8.92, "lowest_plasma_frequency_eV": 7.01, "highest_plasma_frequency_eV": 7.2, "resistivity_times_mean_free_path_along_best_axis_1e-16_ohm_m2": 8.77, "resistivity_times_mean_free_path_along_worst_axis_1e-16_ohm_m2": 9.24}, "ground_state": {"method": "r²SCAN", "program": "dft", "energy_above_hull_meV_per_atom": 4, "magnetic_order": "none"}, "notes_on_the_results": {"notes": ["The plasma frequency is 7.20 eV in the ab plane and 7.01 along c, with a root mean square of 7.14. On their own k-mesh, these sums have 0.42 states per eV and atom at the Fermi level.", "The resistivity times λ is 8.77 × 10⁻¹⁶ Ω m² in the ab plane and 9.24 along c, with a harmonic mean of 8.92."]}, "run_times": {"this_property": ["r²SCAN single point with band energies, 2 runs (8 atoms, 324 k-points): 16 s (bands at 77 k-points) and 18 s (bands at 180 k-points) on 4 vCPUs (AMD EPYC).", "r²SCAN single point with band energies, 14 runs (8 atoms, 324 k-points): from 8 s (bands at 320 k-points) to 24 s (bands at 1,395 k-points) on 16 vCPUs (AMD EPYC), summing to 3.6 min.", "BoltzTraP2, band interpolation and Boltzmann transport, 5 runs (8 atoms): from 10 s (8 bands, 77 irreducible k-points) to 60 s (9 bands, 2,541 irreducible k-points) on 4 vCPUs (AMD EPYC), summing to 2.0 min.", "BoltzTraP2, band interpolation and Boltzmann transport (8 atoms, 9 bands, 6,975 irreducible k-points): 4.3 min on 32 vCPUs (AMD EPYC).", "Together these used 3.4 vCPU-hours."]}}